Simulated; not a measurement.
{"formula": "Ag8GeS6", "space_group": "Pna2_1", "property": "relaxed structure and ground state", "method": {"name": "PBE", "program": "dft", "in_general": "The crystal is relaxed with density functional theory in a plane-wave PAW code, using PBE, a GGA functional, with spin. DFT starts from a learned potential's guess (PET-MAD or PET-OMat) where that lies near the starting structure, and from the starting structure too where the guess goes far. A few collinear magnetic orders are tried wherever a moment survives, and the relaxation keeps the starting symmetry unless such an order lowers it. All this is at 0 K, for perfectly ordered crystals, without zero-point energy, spin–orbit coupling, a Hubbard U or long-range dispersion forces."}, "values": {"volume_Å3_per_atom": 20.85, "density_g_per_cm3": 5.99, "formation_energy_eV_per_atom": -0.142, "band_gap_eV": 0.64, "least_direct_gap_eV": 0.64, "magnetic_order": "none"}, "structure": {"cell": {"a": 15.278, "b": 7.622, "c": 10.743}, "sites": [["Ag", "4a", 0.0151, 0.0225, 0.0215], ["Ag", "4a", 0.0648, 0.2403, 0.2403], ["Ag", "4a", 0.0641, 0.5701, 0.9283], ["Ag", "4a", 0.0907, 0.6249, 0.593], ["Ag", "4a", 0.1291, 0.2839, 0.7732], ["Ag", "4a", 0.2281, 0.0084, 1], ["Ag", "4a", 0.2347, 0.8818, 0.6066], ["Ag", "4a", 0.2387, 0.6301, 0.819], ["Ge", "4a", 0.1234, 0.7408, 0.2555], ["S", "4a", 0.005, 0.7342, 0.1322], ["S", "4a", 0.1127, 0.8144, 0.7747], ["S", "4a", 0.1234, 0.2679, 0.009], ["S", "4a", 0.1202, 0.5037, 0.3814], ["S", "4a", 0.1256, 0.9807, 0.3787], ["S", "4a", 0.2423, 0.73, 0.1335]], "relaxed_in": "PBE", "starting_structure": "a measured one from the Crystallography Open Database", "before_relaxation": {"space_group": "Pna2_1", "cell": {"a": 15.149, "b": 7.476, "c": 10.589}, "sites": [["Ag", "4a", 0.0169, 0.0104, 0], ["Ag", "4a", 0.0622, 0.2257, 0.2348], ["Ag", "4a", 0.0677, 0.5617, 0.9165], ["Ag", "4a", 0.0813, 0.5908, 0.5939], ["Ag", "4a", 0.127, 0.2231, 0.7741], ["Ag", "4a", 0.2237, 0, 0.9797], ["Ag", "4a", 0.2273, 0.8842, 0.5822], ["Ag", "4a", 0.2412, 0.6277, 0.8034], ["Ge", "4a", 0.1243, 0.7285, 0.2495], ["S", "4a", 0.0046, 0.73, 0.1295], ["S", "4a", 0.1136, 0.8131, 0.763], ["S", "4a", 0.1224, 0.2668, 0.009], ["S", "4a", 0.1225, 0.49, 0.3725], ["S", "4a", 0.1274, 0.9684, 0.3741], ["S", "4a", 0.2418, 0.7335, 0.1275]]}}, "measured": ["Measured at an unlisted temperature: a = 15.149 Å, b = 7.476 Å and c = 10.589 Å (Eulenberger, Monatshefte für Chemie - Chemical Monthly, 1977; COD 9009692). The relaxed volume is 4.3% larger. In the measured cell, the relaxed fractional coordinates put the farthest atom 0.47 Å from its measured place. One Ag atom's 3 nearest Ag in the measured crystal lie at a mean of 3.14 Å, and in the relaxed one the same atoms lie at a mean of 3.31 Å. One Ag atom's 4 nearest S in the measured crystal lie at a mean of 2.66 Å, and in the relaxed one the same atoms lie at a mean of 2.80 Å. Either the calculation or the measurement may be at fault, since published coordinates are often much less sure than the cell."], "notes_on_the_results": {"notes": ["Relaxed Ag₈GeS₆: space group Pna2_1, 60 atoms in the primitive cell, 20.85 Å³ per atom, 5.99 g/cm³", "Neighbours: Ag1 has 3 S (2 at 2.50 and 1 at 2.64 Å) and 3 Ag (1 at 2.98, 1 at 3.23 and 1 at 3.26 Å). Ag2 and Ag3 have 4 S at 2.60 to 2.91 Å and 4 Ag at 2.92 to 3.31 Å. Ag4 has 3 S (1 at 2.45, 1 at 2.49 and 1 at 3.13 Å, the nearest two 157° apart) and 7 Ag at 2.95 to 3.32 Å [1 more S at 3.49 Å]. Ag5 has 3 S (1 at 2.51, 1 at 2.54 and 1 at 2.55 Å) and 2 Ag at 2.92 and 3.16 Å [AgS₃, with angles of 105, 124 and 128°]. Ag6 has 4 S (3 at 2.55 to 2.65 and 1 at 3.34 Å) and 3 Ag (1 at 3.08, 1 at 3.12 and 1 at 3.26 Å) [AgS₄, with angles of 92 to 132°]. Ag7 has 4 S (3 at 2.56 to 2.69 and 1 at 3.06 Å) and 3 Ag (1 at 2.95, 1 at 2.98 and 1 at 3.12 Å) [AgS₄, with angles of 85 to 144°]. Ag8 has 2 S at 2.43 and 2.45 Å (172° apart) and 5 Ag at 2.95 to 3.32 Å. Ge has 4 S (2 at 2.24 and 2 at 2.26 Å) [GeS₄ tetrahedron]. S1 and S5 have 1 Ge at 2.24 to 2.26 Å and 4 Ag (3 at 2.45 to 2.68 and 1 at 3.06 to 3.13 Å). S2 has 7 Ag (5 at 2.43 to 2.77 and 2 at 3.34 to 3.43 Å). S3 has 6 Ag at 2.50 to 2.65 Å. S4 has 1 Ge at 2.26 Å and 4 Ag (1 at 2.49, 2 at 2.65 and 1 at 2.91 Å). S6 has 1 Ge at 2.24 Å and 3 Ag (1 at 2.51, 1 at 2.57 and 1 at 2.69 Å). The shortest Ag–Ge distance is 3.70 Å.", "DFT ends in this structure both from the starting structure and from a learned potential's guess.", "Formation energy: −0.142 eV per atom, from fcc Ag (space group Fm-3m), Ge (space group Fd-3m) and orthorhombic S₈ (space group Fddd).", "Magnetism: no moments survive from a start with parallel spins.", "Band gap (PBE): 0.64 eV, direct, at Γ."]}, "run_times": {"this_calculation": ["The learned potential PET-MAD, first guess at the structure, which DFT may not use (60 atoms): 21 s on 4 vCPUs (AMD EPYC).", "PBE single point, 5 runs (60 atoms): from 31 s to 2.6 min (both of those: 32 k-points) on 16 vCPUs, summing to 5.7 min.", "PBE relaxation, 2 runs (60 atoms): 88 s (16 k-points, 7 steps) and 2.5 min (12 k-points, 6 steps) on 16 vCPUs.", "PBE single point with band energies, 2 runs (60 atoms, 16 k-points): 39 s (bands at 4 k-points) and 94 s (bands at 42 k-points) on 16 vCPUs (AMD EPYC).", "Together these used 3.2 vCPU-hours."]}}